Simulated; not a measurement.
{"reaction": "Hf(NMe2)4(SMe2) → Hf(NMe2)4 + Me2S", "what": "Loss of SMe2 from (dimethyl sulfide)tetrakis(dimethylamido)hafnium as a neutral molecule, in the gas", "ligands": {"NMe2": "dimethylamido", "SMe2": "dimethyl sulfide"}, "about": "Each species is calculated as one uncharged molecule in vacuum, in its lowest form found, whatever its form in a real solid, liquid or vapour. Molecules are chosen to fill series, and some have never been made.", "series": ["Loss of SMe2 from M(NMe2)4(SMe2) as a neutral molecule, in the gas", "Loss of L from Hf(NMe2)4L as a neutral molecule, in the gas", "Loss of SMe2 from Hf(SMe2)Z4 as a neutral molecule, in the gas"], "method": {"program": "The DFT code, in Gaussian basis sets, with all electrons and scalar relativity (X2C).", "structures": "Shapes, conformers and spins were searched with the learned potential OrbMol-v2. The lowest few of each spin were then relaxed in PBE0-D3(BJ), which also gave the harmonic vibrations. That used x2c-TZVPPall on C and H, and the energies' basis on other atoms.", "energies": "Single points on those structures, each with a search for lower electronic states, in x2c-TZVPPall (quadruple zeta from K on) with added diffuse functions, and with no counterpoise correction. Open shells are unrestricted, and so is a singlet where that lowers it. Each species has the spin that is lowest in ωB97M-V, which is the main method. ωB97M(2) is a double hybrid.", "thermal_terms": "An ideal gas at 1 bar, of rigid rotors with PBE0-D3(BJ)'s unscaled harmonic vibrations. The entropy of modes under about 100 cm⁻¹ is damped by Grimme's formula. Only one conformer counts, so entropies and free energies of floppy molecules are rough. All the methods share these terms, and the spin–orbit shift.", "charges_and_bond_orders": "Intrinsic charges and spin populations come from the DFT code's own form of intrinsic atomic orbitals, and bond orders are Wiberg–Mayer indices in similar orbitals.", "spin_orbit_coupling": "Its shift is that of self-consistent two-component PBE0, in a triple-zeta basis with spin–orbit core potentials on heavy atoms. A light degenerate radical has its first-order lowering instead, and a free F, Cl or Br atom has its hydride's shift plus that lowering (an atom's from the DFT code's built-in PBE atom)."}, "check_against_measurements": "This reaction counts as unchecked, as the check had too few cases like it. On 25 measured binding enthalpies of neutral ligands (mostly CO on transition metals, and amines and ethers on group 13), ωB97M-V is off by a mean of 13 kJ/mol (12%), and misses the marks that were set beforehand.", "check_of_the_search": "Of 139 random reactions that were searched again, with 2.5 times the effort and other random starts, 0 of 263 species and 2 of 32 saddles came out over 4 kJ/mol lower. The largest fall in a barrier was 41 kJ/mol (13%). The reaction enthalpies moved by a mean of 0.1 kJ/mol (0.04%). That leaves out 1 whose repeat hadn't ended.", "products_less_reactants": {"enthalpy_at_298_K_kJ_per_mol": {"ωB97M-V": 41.4, "PBE0-D3(BJ)": 39.4, "r²SCAN-D4": 36.7, "ωB97M(2)": 41.8}, "agreement": "The 4 values agree on its sign. They span 5 kJ/mol, or 12% of ωB97M-V's.", "its_parts_kJ_per_mol": {"ωB97M-V electronic energy": 46.4, "spin–orbit shift": -0.1, "PBE0-D3(BJ) zero-point energy": -5.2, "heating to 298 K": 0.3}, "PBE0-D3(BJ)_entropy_at_298_K_J_per_mol_K": 185, "ωB97M-V_Gibbs_energy_at_1_bar_kJ_per_mol": {"298 K": -14, "500 K": -51, "700 K": -88}, "D3(BJ)_dispersion's_part_of_PBE0's_value_kJ_per_mol": 35.4}, "the_broken_bond_in_PBE0-D3(BJ)": {"ligand": "SMe2", "distances_Å": {"Hf–S": 2.922}, "bond_order": 0.24, "relaxed_force_constant_N_per_m": 31, "ligand's_intrinsic_charge_e": 0.16, "ligand's_Bader_charge_e": 0.04, "electronic_energy_to_part_the_unrelaxed_fragments_kJ_per_mol": 74, "their_relaxation_afterwards_kJ_per_mol": {"the rest": -29, "the ligand": -1}}, "ceilings_on_the_rate": {"method": "A rough ceiling, as no path was searched: the equilibrium constant, times the rate at which the two products would rejoin if every collision of hard spheres 5 Å across did so, and at most kT/h. A barrier to rejoining, a change of spin or the need to line up makes the real rate lower, perhaps by powers of ten. It's the forward rate alone, in the high-pressure limit, so a small molecule at a reactor's pressure can be far slower, and a surface far faster. The rates aren't checked against measurements, and an error of 10 kJ/mol changes one 8-fold at 300 °C. The methods share their entropies, whose error can be tenfold too, and isn't in the spread.", "200 °C": "In every method it's at the cap that kT/h sets, 10^13.0 per s, so the energies don't limit it.", "300 °C": "In every method it's at the cap that kT/h sets, 10^13.1 per s, so the energies don't limit it.", "400 °C": "In every method it's at the cap that kT/h sets, 10^13.1 per s, so the energies don't limit it."}, "species": [{"species": "Hf(NMe2)4(SMe2)", "name": "(dimethyl sulfide)tetrakis(dimethylamido)hafnium", "formula": "C10H30HfN4S", "spin": "singlet", "starts_relaxed": {"by the learned potential": 56, "by DFT, until clearly higher": 3}, "in_PBE0-D3(BJ)": {"bonds_to_the_centre": [{"ligand": "NMe2", "count": 3, "distances_Å": {"Hf–N": 2.053}, "bond_order": 0.94, "relaxed_force_constant_N_per_m": 270, "ligand's_intrinsic_charge_e": -0.36}, {"ligand": "NMe2", "count": 1, "distances_Å": {"Hf–N": 2.063}, "bond_order": 0.91, "relaxed_force_constant_N_per_m": 265, "ligand's_intrinsic_charge_e": -0.37}, {"ligand": "SMe2", "count": 1, "distances_Å": {"Hf–S": 2.922}, "bond_order": 0.24, "relaxed_force_constant_N_per_m": 31, "ligand's_intrinsic_charge_e": 0.16}], "angles_degrees": {"N–Hf–N": [95, 99, 116, 122], "N–Hf–S": [80, 86, 179]}, "centre's_charge_e": {"intrinsic": 1.31, "Bader": 2.46}, "dipole_moment_D": 3.04, "highest_filled_level_eV": -5.23, "orbital_gap_eV": 4.88, "zero_point_energy_kJ_per_mol": 1055.6, "entropy_at_298_K_J_per_mol_K": 730, "strongest_harmonic_infrared_bands_[cm⁻¹,km/mol]": [[989, 528], [1283, 208], [2942, 371], [2951, 705], [2978, 378]], "atoms_Å": "Hf 0.000 0.000 0.000; C 2.552 -0.985 -1.438; N 1.399 -1.351 -0.659; C 1.193 -2.775 -0.654; H 3.478 -1.435 -1.045; H 2.695 0.099 -1.445; H 2.465 -1.313 -2.486; H 1.050 -3.176 -1.670; H 0.308 -3.041 -0.069; H 2.048 -3.317 -0.220; C -1.859 -0.301 2.556; N -1.463 -0.748 1.248; C -2.345 -1.784 0.770; H -2.898 0.063 2.565; H -1.804 -1.106 3.308; H -1.228 0.518 2.909; H -3.395 -1.454 0.755; H -2.086 -2.079 -0.250; H -2.302 -2.685 1.402; C -0.875 -0.642 -2.994; N -1.058 0.061 -1.757; C -2.202 0.936 -1.810; H -0.726 0.046 -3.842; H -1.748 -1.266 -3.249; H -0.004 -1.296 -2.940; H -2.332 1.470 -0.863; H -3.135 0.385 -2.003; H -2.104 1.696 -2.601; C 0.548 2.884 1.193; N 0.604 1.970 0.086; C 1.039 2.640 -1.115; H -0.115 3.738 0.984; H 1.536 3.309 1.437; H 0.172 2.397 2.096; H 1.016 1.962 -1.972; H 0.393 3.497 -1.362; H 2.065 3.030 -1.021; C 1.574 -1.798 2.855; S 1.478 -0.040 2.520; C 3.149 0.277 1.954; H 1.918 -2.324 1.966; H 0.564 -2.127 3.097; H 2.235 -1.993 3.699; H 3.389 -0.388 1.125; H 3.173 1.308 1.604; H 3.861 0.149 2.768"}}, {"species": "Hf(NMe2)4", "name": "tetrakis(dimethylamido)hafnium (TDMAH)", "formula": "C8H24HfN4", "spin": "singlet", "starts_relaxed": {"by the learned potential": 32, "by DFT, until clearly higher": 2}, "in_PBE0-D3(BJ)": {"bonds_to_the_centre": [{"ligand": "NMe2", "count": 4, "distances_Å": {"Hf–N": 2.037}, "bond_order": 0.95, "relaxed_force_constant_N_per_m": 295, "ligand's_intrinsic_charge_e": -0.35}], "angles_degrees": {"N–Hf–N": [109, 110]}, "centre's_charge_e": {"intrinsic": 1.38, "Bader": 2.45}, "dipole_moment_D": 0.01, "highest_filled_level_eV": -5.77, "orbital_gap_eV": 5.47, "zero_point_energy_kJ_per_mol": 851.6, "entropy_at_298_K_J_per_mol_K": 632, "strongest_harmonic_infrared_bands_[cm⁻¹,km/mol]": [[989, 544], [1214, 177], [1290, 211], [2962, 997], [2994, 418]], "atoms_Å": "Hf 0.000 0.000 0.000; C -2.978 0.730 -0.700; N -1.653 0.371 -1.131; C -1.562 0.243 -2.564; H -3.298 1.694 -1.122; H -3.725 -0.018 -1.006; H -3.022 0.812 0.388; H -2.258 -0.514 -2.956; H -0.553 -0.059 -2.868; H -1.789 1.190 -3.077; C 2.290 -1.946 -0.928; N 0.897 -1.706 -0.658; C 0.079 -2.859 -0.944; H 2.461 -2.215 -1.982; H 2.885 -1.056 -0.715; H 2.688 -2.770 -0.318; H -0.980 -2.644 -0.759; H 0.353 -3.722 -0.319; H 0.166 -3.176 -1.994; C 2.376 1.677 0.791; N 1.301 1.558 -0.163; C 1.300 2.635 -1.117; H 2.343 0.863 1.524; H 2.324 2.622 1.354; H 3.363 1.642 0.306; H 0.472 2.526 -1.822; H 1.192 3.615 -0.628; H 2.233 2.668 -1.699; C -0.897 0.944 2.714; N -0.543 -0.226 1.950; C -0.604 -1.430 2.736; H -0.818 1.850 2.104; H -1.929 0.893 3.092; H -0.238 1.082 3.585; H -0.325 -2.298 2.136; H 0.078 -1.389 3.599; H -1.614 -1.607 3.134"}}, {"species": "Me2S", "name": "dimethyl sulfide", "formula": "C2H6S", "smiles": "CSC", "spin": "singlet"}], "run_times": ["search over shapes, conformers and spins, with the learned potential OrbMol-v2, 3 runs (9 to 46 atoms): 14 to 1,117 s each on 4 vCPUs (AMD EPYC).", "PBE0-D3(BJ) relaxations and vibrations, in the DFT code (46 atoms): 784 s on 32 vCPUs (AMD EPYC).", "single points in four functionals, with PBE0's charges and bond orders, in the DFT code (46 atoms): 278 s on 32 vCPUs (AMD EPYC).", "PBE0-D3(BJ) relaxations and vibrations, in the DFT code (37 atoms): 608 s on 16 vCPUs (AMD EPYC).", "single points in four functionals, with PBE0's charges and bond orders, in the DFT code (37 atoms): 178 s on 16 vCPUs (AMD EPYC).", "PBE0-D3(BJ) relaxations and vibrations, in the DFT code (9 atoms): 12 s on 4 vCPUs (AMD EPYC).", "single points in four functionals, with PBE0's charges and bond orders, in the DFT code (9 atoms): 29 s on 4 vCPUs (AMD EPYC).", "PBE0 single points without and with spin–orbit coupling, in the DFT code, 2 runs (37 to 46 atoms): 15 to 71 s each on 16 vCPUs (AMD EPYC).", "PBE0 single points without and with spin–orbit coupling, in the DFT code (9 atoms): 4 s on 4 vCPUs (AMD EPYC).", "PBE0-D3(BJ) single points of the two unrelaxed fragments, in the DFT code (37 atoms): 40 s on 16 vCPUs (AMD EPYC)."]}